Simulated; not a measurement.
{"formula": "Hf3Zr3CoAs2", "space_group": "P-62m", "property": "electric field gradients and quadrupole couplings", "method": {"name": "r²SCAN", "program": "dft", "known_error": "In our tests on 74 crystals, 83 quadrupole couplings of various elements lay typically 10% from the measured ones, and within 25% four times in five, though small ones can be far off."}, "notes": ["The gradients are for atoms at rest. Vzz is the tensor's principal value of largest size. A coupling is the size of eQVzz/h, for the isotope's tabulated quadrupole moment Q (Stone, IAEA, INDC(NDS)-0833, 2021).", "Spin–orbit coupling is left out, which can move the gradients at and beside Hf. In our tests it moved some heavy elements' by next to nothing, and Bi's in Bi₂Se₃ by over half."], "caution": "Some of these results are doubtful; see the notes after them.", "values": {"sites": {"Hf": {"Vzz_1e21_V_per_m2": -12.4, "asymmetry": 0.23, "isotope": "177Hf", "quadrupole_coupling_size_MHz": 1011, "highest_NQR_line_MHz": 215}, "Zr": {"Vzz_1e21_V_per_m2": -5.38, "asymmetry": 0.88, "isotope": "91Zr", "quadrupole_coupling_size_MHz": 22.9, "highest_NQR_line_MHz": 6.17}, "Co": {"Vzz_1e21_V_per_m2": 8.96, "asymmetry": 0.0, "isotope": "59Co", "quadrupole_coupling_size_MHz": 91.0, "highest_NQR_line_MHz": 19.5}, "As": {"Vzz_1e21_V_per_m2": -2.79, "asymmetry": 0.0, "Vzz_axis": "along c", "isotope": "75As", "quadrupole_coupling_size_MHz": 21.0, "highest_NQR_line_MHz": 10.5}}}, "structure": {"cell": {"a": 7.469, "c": 3.542}, "sites": [["Hf", "3f", 0.2442, 0, 0], ["Zr", "3g", 0.5884, 0, 0.5], ["Co", "1b", 0, 0, 0.5], ["As", "2c", "1/3", "2/3", 0]], "relaxed_in": "r²SCAN", "starting_structure": "a calculated one from the Open Quantum Materials Database"}, "ground_state": {"method": "r²SCAN", "program": "dft", "energy_above_hull_meV_per_atom": 0, "magnetic_order": "none"}, "notes_on_the_results": {"notes": ["By Löwdin's projections, As's p orbital along the axis of Vzz holds 1.29 electrons, and the two across it 1.28 each on average. These counts move charge from anions to cations, so they compare only between sites with like neighbours, and to about 0.03 electron. In our tests an imbalance of under 0.2 electron followed the gradient poorly.", "At Hf, Zr and Co, a coarser mesh of k-points may change the gradient by up to a quarter, or by 0.04 × 10²¹ V/m² where it is small.", "Where the asymmetry is near 1, Vzz's sign and axis say little."]}, "run_times": {"this_property": ["r²SCAN single point with electric field gradients (9 atoms, 2,783 k-points): 19 s on 16 vCPUs (AMD EPYC).", "r²SCAN single point with electric field gradients (9 atoms, 1,458 k-points): 67 s on 4 vCPUs (AMD EPYC).", "r²SCAN single point (9 atoms, 686 k-points): 52 s on 4 vCPUs (AMD EPYC).", "Together these used 13 vCPU-minutes."]}}